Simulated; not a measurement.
{"formula": "Sr3SiO", "space_group": "Pnma", "property": "self-trapping of a carrier as a small polaron", "of": {"carrier": "electron"}, "method": {"name": "r²SCAN+rVV10 supercell at one k-point, searched from several distortions in PBEsol, with the carrier's self-interaction avoided by taking its energy from an orbital of the distorted, neutral cell and its forces from a run with a twentieth of it", "program": "VASP 6.6.1, with our DFT code for the permittivities", "known_error": "In 34 cases in oxides and halides, of which only three were free holes, it agreed with measurement on whether a carrier traps itself."}, "notes": ["A starting distortion around a single atom was calculated for Sr, and for no other element."], "caution": "The crystal's structure or ground state is in some doubt; see the notes after the results.", "structure": {"cell": {"a": 7.099, "b": 10.046, "c": 7.103}, "sites": [["Sr", "4c", 0.0069, 0.25, 0.0559], ["Sr", "8d", 0.2237, 0.0289, 0.7234], ["Si", "4c", 0.4811, 0.25, -0.0042], ["O", "4a", 0, 0, 0]], "relaxed_in": "r²SCAN+rVV10", "starting_structure": "a measured one from the Crystallography Open Database"}, "values": {"trapping_energy_eV": 0.0}, "ground_state": {"method": "r²SCAN+rVV10", "program": "our DFT code", "energy_above_hull_meV_per_atom": 0, "magnetic_order": "none"}, "notes_on_the_results": {"notes": ["The supercell has 60 atoms, and its images lie 10.0 Å apart. In that cell, at one mean-value k-point, away from Γ, VASP relaxed three starting distortions with PBEsol, in which none bound the electron, and then the likeliest of them with r²SCAN+rVV10. In r²SCAN+rVV10, at that k-point, the undistorted cell's lowest empty orbital is 96% on Sr, counting only what lies within spheres about the atoms, which would miss much of it if it is s-like.", "No self-trapped electron was found. From the likeliest starting structure it spread too far to count as localised in both functionals, even when the forces that it exerts on the atoms were artificially increased. So the trapping energy is given as 0. A large polaron, wider than the cell, isn't ruled out.", "The remaining notes are on the crystal's structure and ground state.", "In r²SCAN+rVV10, a gap as narrow as this crystal's is often half the real one, or less."]}, "run_times": {"this_property": ["Our DFT code, r²SCAN single point, 2 runs (20 atoms): 13 s (24 k-points) and 24 s (72 k-points) on 4 vCPUs (AMD EPYC).", "Our DFT code, r²SCAN single point with band energies (20 atoms, 54 k-points, bands at 74 k-points): 15 s on 16 vCPUs (AMD EPYC).", "Our DFT code, r²SCAN single point with band energies (20 atoms, 54 k-points, bands at 5 k-points): 17 s on 4 vCPUs (AMD EPYC).", "Our DFT code, r²SCAN DFPT permittivity and Born charges with their ground state (20 atoms, 3×3×3 k-mesh): 3.2 min on 16 vCPUs (AMD EPYC).", "Our DFT code, r²SCAN DFPT Γ-point phonons with their ground state (20 atoms, 3×3×3 k-mesh): 28 min on 16 vCPUs (AMD EPYC)."]}}